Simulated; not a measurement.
{"formula": "CeSnBr6", "space_group": "C2/m", "property": "refractive index and optical absorption", "method": {"name": "r²SCAN+rVV10 by independent particles, moved to HSE06's gap, without excitons, local fields, phonons or spin–orbit coupling", "program": "dft", "known_error": "In our tests on 54 crystals with direct gaps over 1.2 eV, it missed the refractive index measured below the gap by 3% on average, while Abbe numbers were about a quarter too high, and absorption near the edge was often only half the measured."}, "notes": ["The onsets share the error of HSE06's gap. In our three tests on gaps that end in an empty f level, HSE06 without spin–orbit coupling lay 0 to 1.1 eV above the measured optical gap.", "Coordinates of k are in the reciprocal axes of the conventional cell.", "The remaining notes are on the crystal's structure and ground state.", "r²SCAN leaves the 4f electron of trivalent Ce at the Fermi level, which can make an insulator a metal. A partly filled 4f shell has several states in r²SCAN, and a calculation can end in one that is up to 0.1 eV per atom above the lowest."], "caution": "Some of these results are doubtful; see the notes after them.", "structure": {"cell": {"a": 7.108, "b": 11.539, "c": 7.077, "beta": 106.45}, "sites": [["Ce", "2a", 0, 0, 0], ["Sn", "2d", 0, 0.5, 0.5], ["Br", "4i", 0.2538, 0, 0.7659], ["Br", "8j", 0.2352, 0.166, 0.2468]], "relaxed_in": "r²SCAN+rVV10", "starting_structure": "a calculated one from the Alexandria database"}, "values": {"refractive_index_at_long_wavelengths": 2.35, "electronic_permittivity": 5.53, "refractive_index_at_589_nm": 2.26, "refractive_index_at_589_nm_by_polarisation": {"at 50° from a": 2.05, "at 34° from c": 2.83, "along b": 2.16}, "birefringence_at_long_wavelengths": 0.456, "birefringence_at_589_nm": 0.782, "abbe_number": null, "onset_of_direct_absorption_at_1_per_μm_eV": 1.66, "onset_above_band_gap_eV": 0.41, "onset_of_direct_absorption_at_10_per_μm_eV": 1.77, "direct_absorption_at_589_nm_per_μm": 32, "efficiency_of_an_ideal_solar_cell_0.5_μm_thick_by_direct_absorption_percent": 20.2}, "ground_state": {"method": "r²SCAN+rVV10", "program": "dft", "energy_above_hull_meV_per_atom": 99, "magnetic_order": "none"}, "notes_on_the_results": {"notes": ["Every transition is moved up by 0.85 eV, which makes the least direct gap 1.43 eV, as in HSE06. The band gap in HSE06 is 1.24 eV, and without phonons nothing is absorbed between the two.", "The transition across r²SCAN+rVV10's least direct gap, at the zone-boundary point k = (0, 0, 0.5), is forbidden or nearly so: its Kane energy 2|p|²/m is under 0.01 eV. The first transition at that point whose mean Kane energy is 1 eV or more lies 2.94 eV higher.", "Some polarisation reaches 1 per μm at 1.56 eV, and at 1.72 eV all of them do, a spread of 0.16 eV. The first polarisation lies at 37° from a and the last along b, 90° apart.", "Up to 8 eV, the mean ε₂, smoothed by 0.1 eV, has peaks of 7.1 at 2.0 eV, 2.6 at 2.9 eV, 5.6 at 4.7 eV and 6.7 at 6.4 eV.", "Light of 589 nm lies above the direct gap, so the index there is the real part of a complex one, which we haven't tested and which can change fast with the wavelength. The mean index doesn't rise from 656 nm to 486, where it is 3.25 and 2.26, so it has no Abbe number.", "Sunlight (AM1.5G) offers 37.9 mA/cm² above the band gap of 1.24 eV, of which a film 500 nm thick on a mirror, with no reflection at its front, absorbs 23.4 by direct transitions. With only the radiative loss of a perfect absorber with that gap, a film's efficiency would be 20.2%. That is as uncertain as the absorption near the edge.", "The shift exceeds the gap that it corrects, so the strength of the absorption near the edge is uncertain. Local fields would lower the index and the absorption most for light polarised perpendicular to its layers. In our tests on four layered semiconductors, that index less the one within the layers was 0.2 to 0.6 too high, so a large birefringence may be half the real one, and a small one many times too small or of the wrong sign. r²SCAN+rVV10 misplaces the f levels of Ce, so the transitions from or to them are unreliable.", "Spin–orbit coupling, which is left out, narrows the least direct gap by 0.13 eV, and may move the onsets by as much.", "The remaining notes are on the crystal's structure and ground state.", "At its size, the gap in r²SCAN+rVV10 is typically 20 to 40% too narrow, by our tests, and can be under half the real one.", "Its Ce comes out tetravalent, with no moment, which is doubtful in a compound without N, O, F or Cl: in our tests Ce was trivalent in all 30 such compounds that had a gap and a measured structure, though most of their formulas ask for that. So the real crystal, if it exists, may have moments on Ce, and then a narrower gap or none, whatever the method's usual error."]}, "run_times": {"this_property": ["HSE06 single point with band energies (8 atoms, 63 k-points, bands at 5 k-points): 4.0 min on 16 vCPUs (Intel Xeon).", "r²SCAN+rVV10 single point with independent-particle optics (8 atoms, 135 k-points, 94 bands, k·p interpolation between the k-points): 94 s on 4 vCPUs (Intel Xeon).", "r²SCAN+rVV10 single point with independent-particle optics (8 atoms, 135 k-points, 1 k-point for the optics, 26 empty bands): 80 s on 4 vCPUs (Intel Xeon).", "Together these used 75 vCPU-minutes."]}}